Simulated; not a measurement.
{"subject": "InGaZnO₄ with Sc on 25% of the Zn sites (3.1×10²¹ cm⁻³)", "series": ["Dopants on 25% of the Zn sites of InGaZnO₄ (3.1×10²¹ cm⁻³)", "Sc on Zn in InGaZnO₄"], "host": {"name": "InGaZnO₄", "space_group": "R3m", "conventional_vectors_ang": {"a": [-1.655, 2.867, 0.0], "b": [3.311, 0.0, 0.0], "c": [0.0, 0.0, -25.765]}, "about": "Its lattice was relaxed beforehand in our DFT code, with r²SCAN. It's a crystal with its Ga and Zn in separate layers. Real IGZO has those mixed, and in transistors is mostly amorphous.", "conduction_edge_at": "Γ", "valence_edge_at": "0.33 of the way from Γ to Z"}, "cell": {"about": "One neutral dopant in a periodic cell with the undoped lattice, so the dopants form an ordered array, all of them substitutional, with no pairs, clusters or compensating defects. It doesn't show whether so much can be dissolved, or how much of it would be active in a real sample. In particular, one neutral dopant can't form a negative DX centre by taking another's electron.", "formula": "Zn3In4Ga4O16Sc", "nearest_dopants_apart_ang": 6.6, "vectors_ang": [[-3.311, 5.734, 0.0], [6.621, 0.0, 0.0], [0.0, -3.823, -8.588]]}, "structure": {"method": "r²SCAN in VASP 6.6.1 (our patched build), on a k-mesh of 4×4×4, shifted off Γ, with our own optimiser. PBEsol first relaxed 6 starts with no symmetry in a cell of 63 atoms: the dopant on its site, with its neighbours moved out or in, with a bond broken in either of two ways, and shaken. r²SCAN then relaxed the lowest few there, each with the symmetry that it nearly had, and the best once more with no symmetry and a bond stretched. The lowest, and up to three others that might be lower at this concentration, were then relaxed in this cell. A form with less symmetry is taken only if it's lower by about 0.03 eV. In r²SCAN, a dopant whose valence differs from the replaced atom's began with a moment, and unless one is given lost it, or was lower without it. A hybrid's own relaxation, which wasn't run, might trap a carrier that this leaves free.", "site": "Zn site, beside 4 O", "point_group": "3m", "keeps_the_site's_symmetry": true, "dopant's_move_ang": 0.07, "bonds_ang": ["O 2.000", "O 2.000", "O 2.000", "O 2.009"], "the_replaced_atom's_bonds_ang": ["O 1.969", "O 1.993", "O 1.993", "O 1.993"], "atoms_near_the_dopant_ang": ["Sc 0.000 0.000 0.000", "O 1.681 -0.971 0.479", "O -1.681 -0.971 0.479", "O 0.000 1.941 0.479", "O 0.000 0.000 -2.009", "O 0.000 0.000 2.319", "Ga 1.673 -0.966 2.518", "Ga -1.673 -0.966 2.518", "Ga 0.000 1.931 2.518"]}, "lattice_strain": {"method": "r²SCAN in VASP 6.6.1 (our patched build): the doped cell's stress, less the undoped cell's and corrected for the plane waves' cutoff and the forces left on its atoms, over the host's stiffness. This is the strain that would free the cell, to first order, averaged over the dopant's orientations. It includes the free carriers' own effect. The bands below are at the undoped lattice, and the gap's further change is the undoped host's under this strain, in r²SCAN.", "known_error": "Against measured lattices, for 17 dopants in Si, Ge, diamond, GaAs, GaSb and two oxides, the median error in the strain over the dopants' density was 0.25 Å³, or 9%, with every sign right, which passed our check. In those oxides, Nb's in SrTiO₃ was 1% too large, and Sn's in In₂O₃ 37% too small. It has no layered host.", "mean_linear_strain_percent": 0.855, "by_axis_percent": {"across c": 0.815, "along c": 0.935}, "linear_strain_over_the_dopants'_density_ang3": 2.79, "gap's_further_change_eV": -0.101}, "bands": {"method": "Each method is a self-consistent run in VASP 6.6.1 (our patched build) on the structure above, with a Gaussian smearing of 0.08 eV and no spin–orbit coupling. Our own script unfolds its orbitals by projecting them on the host's Bloch states. A doped cell's band edge is where most of the weight of the host's edge state has gone, so the dopant's own states may lie in the gap beyond it. Where the dopant splits degenerate states, an edge or valley is the mean of those that fold onto one k-point of the cell. Changes are from the same cell with no dopant, and an edge's own shift is against the mean potential at the cores of the host's atoms beyond the dopant's neighbours. A share on an atom is that of the weight within all the atoms' spheres. Carriers count as free where over half of their orbital (or 35%, if that gives a whole number of them) lies on the host's few states nearest the edge, or nearly all on its nearest dozen, and the edge itself holds some. Two filled orbitals that share one such state evenly count as one. The plane waves reach 430 eV, with the PAW files Ga_d_GW, In_d_GW, O_GW, Sc_sv and Zn_GW. The undoped host's Fermi surface for that many carriers comes from fine k-meshes of its primitive cell, in the same method, at 0 K, and gives the rigid bands' values. The unfolded band's shift and slope at 2 pairs of k-points then give the values with the dopant, and those with the same carriers in a uniform background in its place. Those points lie away from the array's Bragg planes, on HSE06's surface for the nearest of 0.5, 1, 2 or 3 carriers in the cell. An ordered array also slows an orbital just by mixing in the host's states that it folds nearby, as a random alloy wouldn't. So the slope is divided by that which the same mixture of up to 14 of the nearest would have in the rigid bands. The Fermi level and the edges keep the array's repulsion between those states, except among nearly level ones, whose mean is taken. The optical mass is ne²/ε₀ωp², with ωp unscreened, so a measured plasma edge lies lower by about √ε∞. It has no enhancement by phonons. None of these functionals has the carriers' dynamical screening, which narrows a real doped crystal's gap, and only the hybrid has part of their exchange. The absorption edge is the lowest vertical transition that the carriers don't block, whether or not it's allowed, with no excitons or band tails. The band that holds no carriers is taken to shift as its edge does. The array folds host states near the conduction edge onto each other, and the dopant's self-consistent potential mixes them. The scattering potential is the root-mean-square matrix element between those that first become nearly level, about 2.69 eV from the edge and 1.12 Å⁻¹ apart, times the cell's volume. Where a second band is nearly level at the same wavevector, the mean includes the element with it too, which may be zero by symmetry. In the Born approximation the rate of scattering between them goes as its square. It isn't a mobility, and says nothing of scattering between other states. It's left out where the dopant mixes them strongly with further levels.", "known_error": "The masses missed our check against measured plasma energies: for 10 pairs of host and dopant, HSE06's median error was 32%, and the meta-GGAs' 19 to 34%. In HSE06, Mo in In₂O₃ got no mass, and counts as a miss. P in Ge was within 1%, Sn in In₂O₃ about 10% too light, C in GaAs 45% too heavy, and Nb in SrTiO₃ 65% too light. Two labs' masses for Al in ZnO themselves differ by a factor of 1.8. The rise of the absorption edge, or of the Fermi level over the valence edge, missed our check: for 10 donors in oxides and GaN, HSE06's was always above the measured one, by a median of 0.24 eV, or 82%, and the meta-GGAs' by 0.23 to 0.29 eV. It had the right order in 39 of the 41 pairs of one lab's samples that differ by over 0.05 eV. The gap's narrowing by carriers missed our check: for Si in β-Ga₂O₃ and Zn in GaAs, HSE06 gave only about 12% of that inferred from measurements, and the meta-GGAs about 5%. In our tests on F in ZnO and Al in Si, a cutoff of 620 eV with finer grids moved the meta-GGAs' change of gap, Fermi level and mass by at most 1%. For Al in 54 atoms of Si, a finer k-mesh moved HSE06's by 3%, 1% and under 1%. The array's shape matters. For 147 dopants in two shapes of cell, scaled to one concentration, r²SCAN's change of gap differed by a median of 0.012 eV (28% of it), and for one in ten by over 0.04 eV, or more than its own size. Between two shapes of cell, for 120 donors and acceptors in r²SCAN, the dopant's effect on the Fermi level differed by a median of 0.006 eV (2% of its depth), and for one in ten by over 0.04 eV (9%). Its effect on the mass differed by under 4% of the mass for nine in ten. ", "HSE06, a screened hybrid": {"k_mesh": "3×3×3, through Γ", "spin": "It was run without spin.", "outcome": "Each dopant gives 1 free electron to the host's conduction band, or 3.1×10²¹ cm⁻³.", "undoped_gap_eV": 2.996, "conduction_edge": {"shift_eV": -0.249, "weight_kept_percent": 98, "on_the_dopant_percent": 1.6}, "valence_edge": {"note": "It isn't well defined, since the dopant spreads its weight over levels that lie well apart.", "split_between": [{"shift_eV": -0.898, "weight_percent": 26}, {"shift_eV": -0.715, "weight_percent": 13}, {"shift_eV": -0.347, "weight_percent": 29}]}, "free_electrons": {"with_the_dopant": {"fermi_level_above_the_conduction_edge_eV": 2.052, "optical_mass_in_electron_masses": 0.61, "unscreened_plasma_energy_eV": 2.63}, "undoped_in_a_uniform_background": {"gap_change_eV": -0.244, "fermi_level_above_the_conduction_edge_eV": 2.116, "absorption_edge's_rise_eV": 1.874, "optical_mass_in_electron_masses": 0.607, "unscreened_plasma_energy_eV": 2.64}, "undoped_with_rigid_bands": {"fermi_level_above_the_conduction_edge_eV": 2.006, "absorption_edge's_rise_eV": 2.008, "optical_mass_in_electron_masses": 0.634, "optical_mass_by_axis": {"across c": 0.532}, "unscreened_plasma_energy_eV": 2.58, "states_at_the_fermi_level_per_eV_cm3": 3.2e+21}}, "band_at_the_fermi_surface": {"slope_over_the_undoped_band's": 1.04, "at_each_pair_of_k_points": [1.04, 1.04], "with_only_the_seven_nearest_put_down_to_the_array": 1.04, "with_the_array's_own_slowing": 1.03, "weight_kept_percent": 97, "on_the_dopant_percent": 1.3, "mostly_in_its_shell": "s", "on_the_replaced_atom_when_undoped_percent": 2.0}, "scattering_potential_for_electrons_eV_ang3": 15.0}, "r²SCAN, a meta-GGA": {"k_mesh": "6×6×6, shifted off Γ", "spin": "It was run without spin.", "outcome": "Each dopant gives 1 free electron to the host's conduction band, or 3.1×10²¹ cm⁻³.", "undoped_gap_eV": 1.748, "conduction_edge": {"shift_eV": 0.019, "weight_kept_percent": 98, "on_the_dopant_percent": 1.6}, "valence_edge": {"note": "It isn't well defined, since the dopant spreads its weight over levels that lie well apart.", "split_between": [{"shift_eV": -0.989, "weight_percent": 10}, {"shift_eV": -0.884, "weight_percent": 16}, {"shift_eV": -0.44, "weight_percent": 43}, {"shift_eV": 5.648, "weight_percent": 8}]}, "free_electrons": {"with_the_dopant": {"fermi_level_above_the_conduction_edge_eV": 1.921, "optical_mass_in_electron_masses": 0.656, "unscreened_plasma_energy_eV": 2.54}, "undoped_in_a_uniform_background": {"gap_change_eV": -0.003, "fermi_level_above_the_conduction_edge_eV": 1.997, "absorption_edge's_rise_eV": 1.996, "optical_mass_in_electron_masses": 0.653, "unscreened_plasma_energy_eV": 2.55}, "undoped_with_rigid_bands": {"fermi_level_above_the_conduction_edge_eV": 1.979, "absorption_edge's_rise_eV": 1.981, "optical_mass_in_electron_masses": 0.655, "optical_mass_by_axis": {"across c": 0.56}, "unscreened_plasma_energy_eV": 2.54, "states_at_the_fermi_level_per_eV_cm3": 3.4e+21}}, "band_at_the_fermi_surface": {"slope_over_the_undoped_band's": 1.0, "at_each_pair_of_k_points": [1.0, 1.0], "with_only_the_seven_nearest_put_down_to_the_array": 1.0, "with_the_array's_own_slowing": 0.99, "weight_kept_percent": 97, "on_the_dopant_percent": 1.3, "mostly_in_its_shell": "d", "on_the_replaced_atom_when_undoped_percent": 1.9}, "scattering_potential_for_electrons_eV_ang3": 13.0}, "TASK, a meta-GGA made for band gaps": {"k_mesh": "6×6×6, shifted off Γ", "spin": "It was run without spin.", "outcome": "Each dopant gives 1 free electron to the host's conduction band, or 3.1×10²¹ cm⁻³.", "undoped_gap_eV": 2.669, "conduction_edge": {"shift_eV": -0.064, "weight_kept_percent": 98, "on_the_dopant_percent": 1.3}, "valence_edge": {"note": "It isn't well defined, since the dopant spreads its weight over levels that lie well apart.", "split_between": [{"shift_eV": -1.006, "weight_percent": 17}, {"shift_eV": -0.499, "weight_percent": 48}, {"shift_eV": 6.368, "weight_percent": 10}]}, "free_electrons": {"with_the_dopant": {"fermi_level_above_the_conduction_edge_eV": 1.862, "optical_mass_in_electron_masses": 0.651, "unscreened_plasma_energy_eV": 2.55}, "undoped_in_a_uniform_background": {"gap_change_eV": -0.074, "fermi_level_above_the_conduction_edge_eV": 1.933, "absorption_edge's_rise_eV": 1.862, "optical_mass_in_electron_masses": 0.646, "unscreened_plasma_energy_eV": 2.56}, "undoped_with_rigid_bands": {"fermi_level_above_the_conduction_edge_eV": 1.899, "absorption_edge's_rise_eV": 1.901, "optical_mass_in_electron_masses": 0.652, "optical_mass_by_axis": {"across c": 0.548}, "unscreened_plasma_energy_eV": 2.55, "states_at_the_fermi_level_per_eV_cm3": 3.3e+21}}, "band_at_the_fermi_surface": {"slope_over_the_undoped_band's": 1.0, "at_each_pair_of_k_points": [1.0, 1.0], "with_only_the_seven_nearest_put_down_to_the_array": 1.0, "with_the_array's_own_slowing": 0.99, "weight_kept_percent": 97, "on_the_dopant_percent": 1.3, "mostly_in_its_shell": "d", "on_the_replaced_atom_when_undoped_percent": 1.9}, "scattering_potential_for_electrons_eV_ang3": 14.0}, "LAK, a meta-GGA made for gaps and bonding": {"k_mesh": "6×6×6, shifted off Γ", "spin": "It was run without spin.", "outcome": "Each dopant gives 1 free electron to the host's conduction band, or 3.1×10²¹ cm⁻³.", "undoped_gap_eV": 1.981, "conduction_edge": {"shift_eV": 0.041, "weight_kept_percent": 98, "on_the_dopant_percent": 1.7}, "valence_edge": {"note": "It isn't well defined, since the dopant spreads its weight over levels that lie well apart.", "split_between": [{"shift_eV": -0.928, "weight_percent": 17}, {"shift_eV": -0.456, "weight_percent": 46}, {"shift_eV": 5.838, "weight_percent": 9}]}, "free_electrons": {"with_the_dopant": {"fermi_level_above_the_conduction_edge_eV": 1.893, "optical_mass_in_electron_masses": 0.644, "unscreened_plasma_energy_eV": 2.56}, "undoped_in_a_uniform_background": {"gap_change_eV": 0.034, "fermi_level_above_the_conduction_edge_eV": 1.961, "absorption_edge's_rise_eV": 1.998, "optical_mass_in_electron_masses": 0.641, "unscreened_plasma_energy_eV": 2.57}, "undoped_with_rigid_bands": {"fermi_level_above_the_conduction_edge_eV": 1.952, "absorption_edge's_rise_eV": 1.954, "optical_mass_in_electron_masses": 0.642, "optical_mass_by_axis": {"across c": 0.554}, "unscreened_plasma_energy_eV": 2.57, "states_at_the_fermi_level_per_eV_cm3": 3.4e+21}}, "band_at_the_fermi_surface": {"slope_over_the_undoped_band's": 1.0, "at_each_pair_of_k_points": [1.0, 1.0], "with_only_the_seven_nearest_put_down_to_the_array": 0.99, "with_the_array's_own_slowing": 0.99, "weight_kept_percent": 97, "on_the_dopant_percent": 1.4, "mostly_in_its_shell": "s", "on_the_replaced_atom_when_undoped_percent": 2.0}, "scattering_potential_for_electrons_eV_ang3": 13.0}}, "run_times": ["PBEsol relaxation of a doped cell in VASP, 6 runs (63 atoms): 178 to 375 s each on 8 vCPUs (AMD EPYC, Intel Xeon).", "r²SCAN relaxation of a doped cell in VASP, 2 runs (63 atoms): 2,876 to 3,570 s each on 32 vCPUs (Intel Xeon).", "r²SCAN relaxation of a doped cell in VASP (28 atoms): 1,092 s on 8 vCPUs (AMD EPYC).", "r²SCAN bands of the doped cell in VASP (28 atoms): 861 s on 16 vCPUs (Intel Xeon).", "r²SCAN stress of the doped cell in VASP (28 atoms): 908 s on 16 vCPUs (Intel Xeon).", "r²SCAN stress of the undoped cell in VASP (28 atoms): 1,023 s on 16 vCPUs (AMD EPYC).", "r²SCAN bands of the undoped cell in VASP (28 atoms): 681 s on 16 vCPUs (AMD EPYC).", "r²SCAN bands of the undoped cell with carriers in a uniform background in VASP (28 atoms): 618 s on 16 vCPUs (AMD EPYC).", "TASK bands of the doped cell in VASP (28 atoms): 802 s on 16 vCPUs (Intel Xeon).", "TASK bands of the undoped cell in VASP (28 atoms): 800 s on 16 vCPUs (Intel Xeon).", "TASK bands of the undoped cell with carriers in a uniform background in VASP (28 atoms): 610 s on 16 vCPUs (AMD EPYC).", "LAK bands of the doped cell in VASP (28 atoms): 410 s on 16 vCPUs (Intel Xeon).", "LAK bands of the undoped cell in VASP (28 atoms): 643 s on 16 vCPUs (AMD EPYC).", "LAK bands of the undoped cell with carriers in a uniform background in VASP (28 atoms): 654 s on 16 vCPUs (AMD EPYC).", "HSE06 bands of the doped cell in VASP (28 atoms): 3,441 s on 32 vCPUs (AMD EPYC).", "HSE06 bands of the undoped cell in VASP (28 atoms): 2,366 s on 32 vCPUs (AMD EPYC).", "HSE06 bands of the undoped cell with carriers in a uniform background in VASP (28 atoms): 2,464 s on 32 vCPUs (AMD EPYC)."]}